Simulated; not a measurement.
{"formula": "Ti2V3Cr", "space_group": "R-3m", "property": "optical response and colour of a metal", "method": {"name": "r²SCAN", "program": "dft", "known_error": "In our tests on 21 metals, its reflectance near 633 nm missed the measured one by 4 percentage points in the median, but by 19 to 28 in copper, TiN and AuAl₂, and in an earlier test by 38 in VN."}, "notes": ["The spectrum is that of independent particles, without local fields or spin–orbit coupling. The free electrons' damping isn't calculated, but taken as 0.1 eV. The transitions between bands are smeared by 0.1 eV, and their lifetimes, which would smooth peaks and dips, are left out.", "A reflectance is a flat surface's at normal incidence, and the colour is that of its mirror reflection in daylight. They and ε are means over polarisations. The film is free-standing and has that mean ε, and the sunlight is AM1.5G. The sphere is far smaller than the wavelength, and a value for a range is a mean over photon energy.", "These are the figures of the magnetic order that is given, and can change much with that order. The plasma energy and colour can be far off if the moments are false.", "The lowest plasmon is taken as the first energy at which ε₁ rises through zero with an ε₂ under 2, or under 5 if that zero is sharp. The strongest peak of energy loss can lie far higher. Over 8 eV ε₁ often grazes zero, so the plasmon can be many eV wide, and another zero could have counted. Its energy hasn't been tested against measurement.", "The remaining notes are on the crystal's structure and ground state.", "r²SCAN puts the magnetic metals Cr, Fe and Co too low in energy beside many of their compounds, so one that has been made can seem unstable, most of all where that element is among its competing phases.", "r²SCAN can give a metal moments that are too large, or that the real one lacks, and can choose the wrong order."], "caution": "The crystal's structure or ground state is in some doubt; see the notes after the results.", "values": {"unscreened_plasma_energy_of_free_electrons_eV": 3.27, "least_unscreened_plasma_energy_over_polarisations_eV": 3.2, "polarisation_of_plasmon_and_onset": "none, as they are those of the mean ε", "lowest_plasmon_eV": 10.17, "interband_onset_eV": null, "reflectance_percent": {"450 nm": 58, "550 nm": 62, "633 nm": 63, "650 nm": 63}, "permittivity_at_633_nm": {"ε1": -1.5, "ε2": 35}, "interband_ε2": {"0.5 eV": 72, "0.75 eV": 49, "1 eV": 35, "1.25 eV": 35, "1.5 eV": 36, "2 eV": 34, "3 eV": 18, "5 eV": 8.6}, "plasmonic_quality_−ε1/ε2_at_633_nm": 0.04, "colour_CIELAB": {"L*": 83, "a*": 0, "b*": 3, "C*": 3}, "sunlight_absorbed_by_an_opaque_piece_percent": 38, "daylight_through_a_10_nm_film_percent": 14, "width_of_hyperbolic_range_eV": 0.0, "absorption_of_a_small_sphere_in_water_um2_per_um3": {"400 to 700 nm": 11, "700 to 1350 nm": 3.5}, "mean_interband_ε2_from_800_to_2500_nm": 42}, "structure": {"cell": {"a": 5.068, "c": 11.903}, "sites": [["Ti", "6c", 0, 0, 0.3742], ["V", "9d", 0.5, 0, 0.5], ["Cr", "3a", 0, 0, 0]], "relaxed_in": "r²SCAN", "starting_structure": "a guess, made by putting other elements into a known structure and scaling its cell"}, "ground_state": {"method": "r²SCAN", "program": "dft", "energy_above_hull_meV_per_atom": 83, "magnetic_order": "ferrimagnetic", "kind_of_order_is_decided_in_this_method": false}, "notes_on_the_results": {"notes": ["The free electrons' plasma energy is 3.27 eV (3.3 across c and 3.2 along c). The mean ε₁ first rises through zero at 0.95 eV, but with an ε₂ of 39 that is too damped to count as a plasmon. The lowest zero that is sharp, or has little loss, is the plasmon at 10.17 eV.", "Up to 8 eV, the mean ε₂ of the transitions between bands has local peaks of 23 at 3.8 eV and 5.4 at 7.1 eV. It is already over 1 at 0.3 eV, the lowest energy that is looked at, so no onset is given. A clear window, in which it stays under 1 just above the plasmon, is looked for only where the plasmon lies under 5 eV.", "At 633 nm, depending on the polarisation, it reflects 62% across c and 65% along c, a contrast of 2 points by the unrounded values.", "The absorption of a small sphere of it in water has no strong, clear peak between 0.5 and 5 eV, but rises to 43 μm² per μm³ by 5 eV. The sphere's plasmon needs ε₁ near −3.5 and a small ε₂.", "From 3.23 eV to 3.37 eV, ε₁ is negative for one polarisation and positive for another, and that is the widest of several such stretches. But to count as hyperbolic it has to be larger in size than ε₂ in both, and no such range is 0.05 eV wide. Within that stretch it comes nearest at 3.29 eV, where ε is −0.59 + 18i across c and 0.60 + 19i along c.", "The remaining notes are on the crystal's structure and ground state.", "The magnetic order is undecided, since the lowest states are too close to rank with confidence."]}, "run_times": {"this_property": ["r²SCAN single point with independent-particle optics (6 atoms, 10×10×10 k-mesh, 98 bands, k·p interpolation between the k-points, spin-polarised): 98 s on 4 vCPUs (AMD EPYC)."]}}